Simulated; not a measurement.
{"fragment": "Mo(CH2CHCH2)Cp(CO)2", "formula": "MoC10H10O2", "covered_by": "NH*, 8 in the cell, or 4.6 a nm²", "abbreviations": {"Cp": "cyclopentadienyl, C5H5"}, "face": "Mo(110)", "about": "Part of a network of reactions for the thermal atomic layer deposition of Mo on itself. The slab was cut from the crystal at rev-vdW-DF2's lattice (a = 3.149 Å), and is 6.7 Å thick, with its lowest 50% of atoms held. In rev-vdW-DF2's tests of this slab with Cl, CO and an adatom, a finer k-mesh than the energies' moved an energy of adsorption by up to 0.03 eV (1.5%), a wider cell (where the site was the same) by 0.02 eV (0.8%), and more held layers by 0.02 eV (0.9%), where the percentages are of those energies' mean size. ", "method": "Plane-wave PAW DFT in our DFT code. rev-vdW-DF2 made the structures and vibrations, from starts that learned potentials proposed, and r²SCAN+rVV10, optB88-vdW and RPBE are single points on those structures. optB88-vdW is close kin to rev-vdW-DF2, so their agreement shows little. RPBE has no dispersion, so it binds large fragments too weakly, to the slab and to each other. A star marks what is adsorbed. Energies are electronic, with no zero-point energy unless they say so. PET-MAD ran with D3 dispersion. The slab is Mo100, with its lowest 50 atoms held, in a cell of 1.75 nm² by 25 Å, with a dipole correction. Its k-mesh is 2×2 shifted for structures and 3×3 for energies, which are extrapolated from a Gaussian smearing of 0.2 eV. Each energy had a search for lower electronic states. rev-vdW-DF2's also tested for a magnet, and the other methods have spin only where it found one. In a bond or a structure the slab's atoms are marked (s) and the layer's (l), and z is from the slab's highest atom under the layer alone. Atoms count as bonded within 1.22 times the sum of their covalent radii plus 0.1 Å, and hollows of different stacking aren't told apart. Wavenumbers are with the slab held still, so by the reduced mass the stretch of a bond to one of its atoms is too low, by up to about half where that atom is much the lighter. The layer is held still too, so the stretch of a heavy atom's bond to one of its light atoms can be several times too low. The layer's copies are spectators, and whatever the equation names is added to them. Every structure has that same count, which stay whole on the slab but are arranged anew, and its energy is taken against the layer alone, as its own search arranged it, which needn't be the lowest way. What is added can squeeze the spectators into the rest of a small cell, which can cost more than on a wide face at this coverage. Only a metal atom that is added, bare or in a complex, may bond to spectators, and not if one of its ligands is their like. Any other bond to one counts as another species, and so as another step. Whether such a layer would form, or last at a process's temperature, isn't tested here.", "the_layer_alone_in_rev-vdW-DF2": {"copies_by_their_bonds": {"N to 3 Mo": 6, "N to 4 Mo": 2}}, "known_errors": ["Against 9 binding energies of H, O and small molecules on Ru, Rh and Ir, derived from measurements, the mean absolute error was 0.33 eV (29% of the mean size) in rev-vdW-DF2, 0.49 (43%) in r²SCAN+rVV10, 0.33 (29%) in optB88-vdW and 0.29 (25%) in RPBE. In rev-vdW-DF2, all of them were too strong. RPBE's error is mostly that of NH₃ and two alkanes, which it binds too weakly or not at all. In rev-vdW-DF2, 7 differences between them of over 0.2 eV (0.61 on average) were 25% off, and 100% had the right sign. So rev-vdW-DF2 missed our pass mark (0.2 eV and 25%, with differences under 50% off and 85% right in sign). Trends between faces are barely tested. No measured case had a halogen, a precursor or a large ligand, or was on Mo or a compound.", "In all 26 whole reactions that were checked against tabulated enthalpies (of metal halides, carbonyls and RuO₄), all four methods put the way from the gaseous precursor to the film too far uphill, by a mean 1.6 to 1.9 eV a molecule (47% to 57% of the mean size). Their spread doesn't show this error, and how it's shared among the steps is unknown.", "That check is of clean faces. Among spectators only two values were checked, water's binding among O on Ru and CO's barrier to burning among O on Rh (with 0.44 of a layer, against the measured 0.5), and the mean absolute error was 0.18 eV (20% of the mean size) in rev-vdW-DF2, 0.33 (37%) in r²SCAN+rVV10, 0.18 (21%) in optB88-vdW and 0.27 (30%) in RPBE. These are too few for a pass.", "A lower arrangement may exist. A fragment that is no step's reactant has seldom had such a start.", "Of 161 random states and tops on covered faces, a search twice as long from another seed found one lower by over 0.1 eV for 29 (18%), by 1.12 eV at most, and only a higher one for 25. It found one for 1 of the 2 that had none.", "In 14 random cases with no spin in the narrower cells, VASP's r²SCAN+rVV10 gave the saddles' heights over their two ends within 0.008 eV of this program's on average (1.0% of their mean size), and 0.04 eV at worst."], "search": "The learned potential PET-MAD relaxed 56 starts, and then 32 changes to the lowest. The starts brought the free molecule down onto the layer or into a hole in it, or took its poses from the clean face, so a lower form may lie behind a barrier. Some were set aside, as it broke up (1 start). Another learned potential relaxed the lowest again. DFT relaxed 5 of the proposed structures. The given state is from one that was taken from the path of a step.", "reaction": "Mo(CH2CHCH2)Cp(CO)2(g) → Mo(CH2CHCH2)Cp(CO)2*", "its_energy_eV": {"covered": {"rev-vdW-DF2": -4.78, "r²SCAN+rVV10": -5.25, "optB88-vdW": -4.47, "RPBE": -1.74, "range": "3.51 eV, 86% of their mean size (0.78 eV without RPBE)", "signs": "agree"}, "clean": {"rev-vdW-DF2": -5.17, "r²SCAN+rVV10": -5.74, "optB88-vdW": -4.85, "RPBE": -2.33}}, "rise_from_the_clean_face_eV": {"rev-vdW-DF2": 0.4, "r²SCAN+rVV10": 0.49, "optB88-vdW": 0.39, "RPBE": 0.58, "range": "0.19 eV, 41% of their mean size (0.10 eV without RPBE)", "signs": "agree"}, "entrance": "PET-MAD pressed the molecule through the layer onto the slab and lifted it off in several ways, and DFT relaxed only the highest point of the lowest one or two, with the height of its centre held and springs that keep its bonds from stretching far, which can raise it. A point whose layer then moved by over 0.8 Å is passed over, so the easiest way in may be lower. It lay 3.9 Å from the slab, and at -0.33 eV against the free molecule in rev-vdW-DF2. So no clear barrier over the gas was seen, but the potential may hide one further in. The layer moved by up to 0.3 Å in that relaxation, so a point further in may lie higher.", "in_rev-vdW-DF2": {"bonded": "Mo to 4 Mo; C to 3 Mo (×3); H to 1 Mo; C to 1 Mo; C to 2 Mo; O to 2 Mo (×2)", "bonded_on_the_clean_face": "Mo to 4 Mo; C to 3 Mo (×3); H to 1 Mo; C to 1 Mo; C to 2 Mo; O to 1 Mo; O to 2 Mo", "bonds_to_the_slab_Å": {"Mo1–Mo(s)": [2.64, 3.0, 3.17, 3.22], "C2–Mo(s)": [2.31, 2.34, 2.42], "H3–Mo(s)": [2.1], "C5–Mo(s)": [2.19], "C7–Mo(s)": [2.31, 2.44], "C20–Mo(s)": [2.08, 2.28, 2.34], "O21–Mo(s)": [2.14, 2.4], "C22–Mo(s)": [2.08, 2.24, 2.38], "O23–Mo(s)": [2.13, 2.31]}, "own_bonds_Å": {"C2–H3": 1.15, "Mo1–C5": 2.63, "C2–C5": 1.51, "C5–C7": 1.48, "Mo1–C10": 2.34, "Mo1–C12": 2.38, "C10–C12": 1.43, "Mo1–C14": 2.41, "C12–C14": 1.41, "Mo1–C16": 2.37, "C14–C16": 1.43, "Mo1–C18": 2.35, "C10–C18": 1.42, "C16–C18": 1.42, "Mo1–C20": 2.1, "C20–O21": 1.36, "Mo1–C22": 2.09, "C22–O23": 1.38}, "bader_charge_e": -2.95, "bader_charges_e": {"Mo1": 1.13, "C2": -0.46, "C5": -0.3, "C7": -0.35, "C10": -0.12, "C12": -0.1, "C14": -0.13, "C16": -0.15, "C18": -0.1, "C20": -0.26, "O21": -1.07, "C22": -0.3, "O23": -1.07}, "work_function_eV": {"the_layer_alone": 3.69, "with_it": 3.33}, "wavenumbers_cm-1": "52 78 87 133 142 159 189 220 234 245 253 278 305 318 326 335 345 346 366 371 427 437 439 508 544 576 578 596 605 670 716 777 810 817 820 823 889 901 914 963 994 999 1000 1004 1038 1049 1055 1061 1078 1113 1131 1202 1249 1290 1338 1348 1356 1413 1425 2418 2628 2730 2993 3041 3126 3134 3141 3150 3156", "to_the_nearest_spectators_Å": ["O21–N(l) 2.78", "O23–N(l) 3.06", "C7–N(l) 3.20"], "structure_Å": "Mo1 0.00 0.00 2.20; C2 -1.51 -3.46 1.60; H3 -2.45 -4.05 1.89; H4 -0.66 -4.05 2.03; C5 -1.60 -2.09 2.23; H6 -1.17 -2.04 3.23; C7 -2.91 -1.47 1.94; H8 -3.75 -2.22 2.07; H9 -3.11 -0.53 2.48; C10 0.73 1.55 3.80; H11 1.12 2.50 3.44; C12 -0.65 1.28 4.10; H13 -1.46 2.00 4.02; C14 -0.75 -0.07 4.49; H15 -1.68 -0.58 4.76; C16 0.55 -0.67 4.41; H17 0.81 -1.69 4.65; C18 1.46 0.35 4.00; H19 2.53 0.23 3.85; C20 -0.83 1.72 1.34; O21 -1.18 2.98 1.73; C22 1.89 -0.25 1.34; O23 3.22 -0.26 1.68; Mo(s) -1.33 -1.67 0.09; Mo(s) -2.03 0.88 -0.14; Mo(s) 1.39 -1.66 -0.11; Mo(s) 0.74 0.99 -0.14; Mo(s) -3.03 -4.22 -0.13; Mo(s) -0.25 -4.24 -0.17; Mo(s) -4.07 -1.48 -0.06; Mo(s) -0.17 3.44 -0.10; Mo(s) -2.90 3.57 0.16; Mo(s) 3.39 0.97 -0.05; Mo(s) 4.19 -1.60 0.07; N(l) -2.62 5.31 1.28; N(l) 3.72 -3.24 1.24; N(l) -5.74 -0.32 1.00"}, "doubts": ["Some of these results are doubtful; see the notes after them."], "notes_on_the_results": {"doubts": ["On PET-MAD 19 of 112 starts of Mo(CH2CHCH2)Cp(CO)2* on the clean face broke up, so it may split as it lands. Its state is only the lowest that stayed whole."]}, "run_times": ["a search for a fragment's layers with the learned potential PET-MAD (158 atoms): 1,638 s on 16 vCPUs (AMD EPYC).", "anneals by molecular dynamics, and relaxations with a learned potential, and not DFT (116 atoms): 90 s on one shared H100.", "relaxations with a learned potential, and not DFT, 2 runs (116 to 139 atoms): 1 to 3 s each on one shared H100.", "rev-vdW-DF2 relaxation of a slab in our DFT code, 9 runs (116 to 139 atoms): 128 to 1,064 s each on 16 vCPUs (AMD EPYC).", "rev-vdW-DF2 single point on a slab in our DFT code, with a search for lower electronic states, 4 runs (116 atoms): 83 to 622 s each on 16 vCPUs (AMD EPYC, Intel Xeon).", "a search for a fragment's poses with the learned potential PET-MAD (123 atoms): 1,533 s on 16 vCPUs (AMD EPYC).", "a search for a fragment's poses among spectators with the learned potential PET-MAD, 2 runs (139 atoms): 2,003 to 2,798 s each on 16 vCPUs (AMD EPYC, Intel Xeon).", "r²SCAN+rVV10 single point on a slab in our DFT code, with a search for lower electronic states, 4 runs (116 to 139 atoms): 386 to 613 s each on 16 vCPUs (AMD EPYC).", "optB88-vdW single point on a slab in our DFT code, with a search for lower electronic states, 4 runs (116 to 139 atoms): 137 to 245 s each on 16 vCPUs (AMD EPYC).", "RPBE single point on a slab in our DFT code, with a search for lower electronic states, 4 runs (116 to 139 atoms): 105 to 207 s each on 16 vCPUs (AMD EPYC).", "a run of our DFT code that needed more memory, 3 runs (116 to 139 atoms): 348 to 450 s each on 16 vCPUs (AMD EPYC).", "rev-vdW-DF2 single point on a slab in our DFT code, with a search for lower electronic states, 3 runs (116 to 139 atoms): 270 to 515 s each on 32 vCPUs (AMD EPYC, Intel Xeon).", "rev-vdW-DF2 force constants of an adsorbate by finite differences in our DFT code, 4 runs (139 atoms): 1,432 to 2,276 s each on 16 vCPUs (AMD EPYC).", "rev-vdW-DF2 relaxation with a molecule's height held in our DFT code, with the learned potential PET-MAD choosing the steps, 2 runs (139 atoms): 800 to 889 s each on 16 vCPUs (AMD EPYC)."]}